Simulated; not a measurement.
{"formula": "Ag2PdCl2F2", "space_group": "Cmce", "property": "band gap", "method": {"name": "HSE06, without phonons or spin–orbit coupling, but for the values that name the coupling", "program": "dft", "known_error": "We have no test on such crystals, and in our tests on nine compounds of Pd, Pt or Ir without moments, none an oxide, fluoride or chloride, HSE06 missed the measured gap by 0.3 eV on average, either way."}, "notes": ["HSE06's band edges were sought on its k-mesh, at points where the ground state's bands lie at or near their edges, and where its own levels pointed to a narrower gap. So a place that symmetry doesn't fix is usually taken from those bands, and is only rough.", "Coordinates of k are in the reciprocal axes of the conventional cell."], "structure": {"cell": {"a": 8.438, "b": 7.749, "c": 8.235}, "sites": [["Ag", "8e", 0.25, 0.2155, 0.25], ["Pd", "4a", 0, 0, 0], ["Cl", "8d", 0.274, 0, 0], ["F", "8f", 0, 0.1658, 0.8192]], "relaxed_in": "r²SCAN", "starting_structure": "a calculated one, made by putting other elements into a structure from the Materials Project or the Crystallography Open Database and relaxing it with the learned potential PET-OMat"}, "values": {"band_gap_eV": 2.45, "gap_type": "indirect", "valence_top_at": "Γ", "conduction_bottom_at": "near k = (0, 0.67, 0)", "least_direct_gap_eV": 2.49, "least_direct_gap_at": "Γ", "band_gap_with_spin_orbit_eV": 2.44}, "ground_state": {"method": "r²SCAN", "program": "dft", "energy_above_hull_meV_per_atom": 7, "band_gap_eV": 1.06, "magnetic_order": "none"}, "notes_on_the_results": {"notes": ["The gap with spin–orbit coupling is HSE06's, less the 0.01 eV that the coupling takes from the gap in r²SCAN on this structure."]}, "run_times": {"this_property": ["HSE06 single point with band energies (14 atoms, 64 k-points, bands at 1 k-point): 26 s on 16 vCPUs (AMD EPYC).", "r²SCAN+SOC single point with band energies (14 atoms, 32 k-points, with a search for the band edges over many further k-points): 14 s on 16 vCPUs (AMD EPYC).", "Together these used 11 vCPU-minutes.", "Of these, the runs added for a study of the band edges with spin–orbit coupling (methods run: r²SCAN+SOC) used 3.7 vCPU-minutes.", "A calculation may also rest on runs that weren't added for it."]}}